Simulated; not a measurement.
{"formula": "Ru5Pt4", "space_group": "I4/mmm", "property": "Bader charges", "method": {"name": "r²SCAN, with Bader's analysis of the density", "program": "our DFT code", "known_error": "In our tests on over 100 crystals, our DFT code's and VASP's mean charges of an element differed by 0.01 e in the median, and by about 0.3 e at most, in perchlorates, where our DFT code's match a calculation with all the electrons."}, "notes": ["A Bader charge is not an oxidation state: in a salt it's usually smaller, and in an alloy it also counts how the atoms share the space.", "Our own script averages the atoms' charges, and gives any maximum of the density on a bond between two like atoms of a non-metal or metalloid to those atoms.", "Electrons between the atoms, as in an electride, count as an atom's unless the density has a maximum there.", "The values leave out spin–orbit coupling."], "structure": {"cell": {"a": 8.178, "c": 3.839}, "sites": [["Ru", "2a", 0, 0, 0], ["Ru", "8h", 0.3392, 0.3392, 0], ["Pt", "8i", 0.3247, 0, 0]], "relaxed_in": "r²SCAN", "starting_structure": "a calculated one from the Alexandria database"}, "values": {"mean_charges_e": {"Ru": 0.29, "Pt": -0.36}, "mean_basin_volumes_Å3": {"Ru": 13.1, "Pt": 15.8}}, "ground_state": {"method": "r²SCAN", "program": "our DFT code", "energy_above_hull_meV_per_atom": 14, "magnetic_order": "none"}, "run_times": {"this_property": ["Our DFT code, r²SCAN single point with Bader charges (9 atoms, 648 k-points): 33 s on 4 vCPUs (AMD EPYC)."]}}